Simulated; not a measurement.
{"formula": "Mg6SnO8", "space_group": "Fm-3m", "property": "point defect", "of": {"defect": "Co on Sn's site"}, "method": {"name": "HSE06 supercell at one k-point, with the atoms held where r²SCAN left them after a search in PBEsol, and corrected for its size", "program": "VASP 6.6.1, with our DFT code for the band gap and the permittivities, and pydefect 0.10.1 for the correction", "known_error": "Twelve levels of V to Ni in five semiconductors, none an oxide or halide, lay 0.2 eV too near the valence band on average and up to 0.75."}, "notes": ["Only the nearest neighbours are listed, so longer bonds may be left out.", "The remaining notes are on the crystal's structure and ground state.", "The gap in r²SCAN is typically 20 to 30% too narrow, by our tests."], "caution": "Some of these results are doubtful; see the notes after them.", "values": {"host_band_gap_eV": 5.57, "stable_charges": [1, 0, -1, -2], "further_charges_may_be_stable": true, "transition_levels": [{"charges": "+1/0", "above_valence_band_eV": 0.33, "below_conduction_band_eV": 5.25}, {"charges": "0/-1", "above_valence_band_eV": 2.13, "below_conduction_band_eV": 3.44}, {"charges": "-1/-2", "above_valence_band_eV": 4.58, "below_conduction_band_eV": 0.99}]}, "structure": {"cell": {"a": 8.537}, "sites": [["Mg", "24d", 0, 0.25, 0.25], ["Sn", "4a", 0, 0, 0], ["O", "8c", 0.25, 0.25, 0.25], ["O", "24e", 0.2391, 0, 0]], "relaxed_in": "r²SCAN", "starting_structure": "a guess, made by putting other elements into a known structure and scaling its cell"}, "ground_state": {"method": "r²SCAN", "program": "our DFT code", "energy_above_hull_meV_per_atom": 64, "magnetic_order": "none"}, "notes_on_the_results": {"notes": ["The perfect crystal gains by a distortion that a defect or a carrier set off in another calculation, so it is probably unstable at 0 K, and these numbers are for the undistorted form.", "Charges from +3 to −3 were calculated, in a supercell of 90 atoms whose images lie 10.5 Å apart. There, at one mean-value k-point, away from Γ, VASP relaxed 34 defect structures with PBEsol, and then, with r²SCAN, the best at each charge that the defect held. A relaxation stops, often at its first step in the second functional, once it is predicted to gain under 4 meV more in the first or 8 meV in the second, and that gain is counted. One that runs out of steps may have up to 50 meV left. The size correction (after Kumagai and Oba) uses a static permittivity of 9.7.", "VASP then ran HSE06 on five of the defect's structures and on the perfect cell, with the atoms held. Those are the states that were stable in r²SCAN or might become so, with any other spin that lay lowest in PBEsol but that neither of the two could hold, and the hybrid hasn't tested any other charge. The valence-band top is the perfect cell's highest level, moved by r²SCAN's step from its k-point to the true top, and the gap of 5.6 eV is HSE06's by our DFT code. These values leave out spin–orbit coupling, which hardly changes the ground state's gap.", "As the Fermi level rises through the gap, the defect's charge goes from +1 to 0, then −1, then −2. (+1/0) lies 0.33 eV above the valence-band top and 5.25 eV below the conduction-band bottom. (0/−1) lies 2.13 eV above the valence-band top and 3.44 eV below the conduction-band bottom. (−1/−2) lies 4.58 eV above the valence-band top and 0.99 eV below the conduction-band bottom.", "Counting from the valence-band top, the study from r²SCAN's energies, in the same gap, has (+1/0) at 0.96 eV; (0/−1) at 2.57 eV; (−1/−2) at 5.27 eV.", "At a charge of −1, it has 6 O at 1.95 Å, where Sn had 6 O at 2.04 Å. At a charge of −2, with three unpaired electrons and 90% of the atoms' spin on one Co, it has 6 O at 2.09 Å, where Sn had 6 O at 2.04 Å. At a charge of 0, with one unpaired electron and 87% of the atoms' spin on one Co, it has 6 O at 1.90 Å, where Sn had 6 O at 2.04 Å. At a charge of +1, with two unpaired electrons and 94% of the atoms' spin on one Co, it has 6 O at 1.87 Å, where Sn had 6 O at 2.04 Å.", "At a charge of +3 the run of a structure that isn't among the stable ones in r²SCAN didn't finish soundly, and is left out.", "At a charge of +2 at least one starting structure didn't settle, or rearranged the whole cell, and is left out. Where Co has a partly filled d or f shell, its levels are less sure, since its structures and spins come from semilocal functionals, and a hybrid too can misplace such a shell.", "HSE06 often makes so wide a gap too narrow, by a few tenths of an eV or, in the widest, by over 2 eV, so levels may lie further from one edge or both than is given, and one just inside the true gap may be missed."]}, "run_times": {"this_property": ["Our DFT code, HSE06 single point with band energies (15 atoms, 3×3×3 k-mesh, bands at 1 k-point): 12 s on 16 vCPUs (AMD EPYC).", "Our DFT code, r²SCAN single point with band energies (15 atoms, 5×5×5 k-mesh, bands at 4 k-points): 4 s on 4 vCPUs (AMD EPYC).", "Our DFT code, r²SCAN DFPT Γ-point phonons, permittivity and Born charges with their ground state (15 atoms, 4×4×4 k-mesh, further k-points of its own for the field's response): 16 s on 16 vCPUs (AMD EPYC).", "pydefect, finite-size charge corrections, 41 runs: 2 to 4 s each on 4 vCPUs (AMD EPYC), summing to 99 s.", "Its runs, timed or not, include those on the perfect crystal, and the semilocal search for the defect's structures."]}}